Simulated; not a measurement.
{"formula": "LaCuO2", "space_group": "P6_3/mmc", "property": "band gap", "method": {"name": "HSE06, without phonons or spin–orbit coupling, but for the values that name the coupling", "program": "dft", "known_error": "In our tests on 80 compounds of Cu or Ag, HSE06 missed the measured gap by 0.35 eV on average, and was usually too narrow."}, "notes": ["The remaining notes are on the crystal's structure and ground state.", "r²SCAN binds monovalent Cu in oxides too weakly against divalent Cu and the metal, by about 0.1 eV for each Cu atom in our test against measurement. So it makes Cu₂O unstable against CuO and Cu, though the real one is stable."], "structure": {"cell": {"a": 3.851, "c": 11.267}, "sites": [["La", "2a", 0, 0, 0], ["Cu", "2c", "1/3", "2/3", 0.25], ["O", "4f", "1/3", "2/3", 0.0907]], "relaxed_in": "r²SCAN", "starting_structure": "a calculated one from the Open Quantum Materials Database"}, "values": {"band_gap_eV": 3.82, "gap_type": "indirect", "valence_top_at": "H", "conduction_bottom_at": "M", "least_direct_gap_eV": 3.93, "least_direct_gap_at": "M", "band_gap_with_spin_orbit_eV": 3.76}, "ground_state": {"method": "r²SCAN", "program": "dft", "energy_above_hull_meV_per_atom": 19, "band_gap_eV": 2.75, "magnetic_order": "none"}, "notes_on_the_results": {"notes": ["The gap with spin–orbit coupling is HSE06's, less the 0.06 eV that the coupling takes from the gap in r²SCAN on this structure."]}, "run_times": {"this_property": ["HSE06 single point with band energies (8 atoms, 72 k-points, bands at 2 k-points): 12 s on 16 vCPUs (AMD EPYC).", "r²SCAN+SOC single point with band energies (8 atoms, 72 k-points, with a search for the band edges over many further k-points): 5 s on 16 vCPUs (AMD EPYC).", "Together these used 4.5 vCPU-minutes.", "Of these, the runs added for a study of the band edges with spin–orbit coupling (methods run: r²SCAN+SOC) used 80 vCPU-seconds.", "A calculation may also rest on runs that weren't added for it."]}}